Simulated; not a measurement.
{"material": "Ni₄B₃ on c-BN(110)", "family": "contacts to nitride semiconductors", "design": {"semiconductor": "c-BN", "face": "(110)", "contact": "Ni4B3"}, "name": "Ni₄B₃ on c-BN(110)", "semiconductor": "c-BN", "semiconductor_face": "(110)", "contact": "Ni4B3", "contact_structure": "relaxed from COD 1510942", "contact_space_group": "C2/c", "spin": "none, so any magnetic order is left out", "terminating_element": null, "segregated_element": null, "method": "Periodic cells of alternating semiconductor and contact, each with two interfaces and its own orientation of the contact, which takes the strain. The learned potential PET-MAD chose each cell's endings and arrangement. Our DFT code then relaxed all but the semiconductor's middle in r²SCAN (PAW, 480 eV). A barrier joins r²SCAN's Fermi level to the bulk's HSE06 band edges through the electrostatic potential in that middle, with spin–orbit coupling in the valence edge. It and the interface energy are means of the cell's two interfaces. The interface energy is against the bulk semiconductor and the strained contact, whose strain energy is the learned potential's, at the chemical potentials given, which are in the middle of any range that is left free, and against the pure element for any added atoms. That with no reservoir has each cell at the potentials that favour it least, of those that the two crystals allow. A relaxation has settled once its forces are under 0.12 eV/Å and the next step promises under 0.03 eV, or once they are under 0.35 eV/Å and two steps have gained under 0.03 eV.", "check_against_measurements": {"summary": "This method failed its comparison with measurements on such contacts. Against published electron barriers of 13 contacts on GaN and AlN, it was 1.16 eV off (root mean square), though studies of n-type and p-type layers differ by more than that among themselves. Within one study, the difference between two contacts was 1.00 eV off, which is worse than the 0.42 eV of predicting none. AlGaN₂, BN, most compounds and interface energies are unchecked. That comparison came before the search was made to favour stoichiometric faces, and a rerun of most of its cases was still worse than predicting none. The calculated gaps of GaN and AlN are 3.15 and 5.61 eV, against a measured 3.43 (Liu et al., MRS Proceedings) and 6.02 (Physical Review B 82, 075208, 2010). So these values are this method's, and aren't known to be a real contact's.", "properties": {}}, "notes": ["every interface is clean and at 0 K; the search lets the outer 3 to 4 Å of each crystal mix, which for a reactive metal can take up most or all of the contact, as that may be only 11 Å thick", "the search is short and can miss the lowest arrangement, and the barriers have no image lowering or band bending", "the k-mesh is shifted to leave out the zone's centre, so states at a band's very edge aren't sampled; a negative barrier means that the Fermi level lies in the band, and its size is rough", "VASP supplied the band edges' small steps from the k-mesh to the true extrema, and the spin–orbit shift", "in choosing the cells, any more or less N than a stoichiometric face has was priced at whichever end of the semiconductor's range of chemical potentials favours it least"], "electron_barrier_eV": 2.78, "hole_barrier_eV": 3.0, "hse06_band_gap_eV": 5.78, "interface_energy_J_per_m2": 4.14, "interface_energy_with_no_reservoir_J_per_m2": 4.23, "values_are": "means over the cells", "cells_without_a_result": 0, "barrier_standard_error_eV": 0.19, "barrier_standard_error_is": "from the difference between a cell's two interfaces", "chemical_potentials_against_the_elements_eV": {"B": -0.33, "N": -2.32, "Ni": -0.24}, "cells": [{"contact_face": "(110)", "contact_strains_percent": [-3.6, -6.2], "area_angstrom2": 55.4, "formula": "B116N84Ni47", "electron_barrier_eV": 2.76, "hole_barrier_eV": 3.02, "interface_energy_J_per_m2": 4.07, "rough_electron_barriers_at_the_semiconductors_upper_and_lower_faces_from_the_field_in_its_middle_eV": [2.37, 3.14], "k_mesh": [4, 4, 1], "largest_force_eV_per_angstrom": 0.281, "relaxation_settled": true, "thickest_mixed_layer_angstrom": 0.0, "contact_atoms": 79, "contact_atoms_over_3.6_angstrom_from_the_semiconductors": 52, "structure_from_the_learned_potential": {"lattice_angstrom": [[2.555, 7.227, 0.0], [-7.665, 0.0, 0.0], [3.421, -0.205, 30.387]], "species": ["Ni", "Ni", "B", "B", "Ni", "Ni", "Ni", "Ni", "Ni", "Ni", "B", "B", "B", "B", "B", "B", "B", "Ni", "Ni", "Ni", "Ni", "Ni", "Ni", "Ni", "Ni", "B", "N", "N", "N", "N", "B", "N", "N", "B", "B", "B", "B", "B", "B", "N", "N", "N", "B", "B", "N", "B", "N", "N", "B", "B", "N", "N", "N", "B", "B", "N", "N", "B", "B", "B", "B", "N", "B", "N", "N", "B", "B", "N", "B", "B", "N", "N", "N", "B", "N", "N", "N", "N", "N", "N", "B", "B", "B", "B", "B", "B", "N", "N", "N", "N", "N", "N", "B", "B", "B", "B", "B", "B", "N", "N", "N", "N", "N", "N", "B", "B", "B", "B", "B", "B", "N", "N", "N", "N", "N", "N", "B", "B", "B", "B", "B", "B", "N", "N", "N", "N", "N", "N", "B", "B", "B", "B", "B", "B", "N", "N", "N", "N", "N", "N", "B", "B", "B", "B", "B", "B", "B", "B", "B", "B", "N", "N", "N", "N", "N", "B", "N", "B", "B", "B", "B", "B", "N", "N", "B", "B", "N", "N", "N", "N", "B", "N", "B", "N", "B", "N", "B", "B", "N", "B", "N", "N", "B", "B", "B", "B", "B", "B", "N", "N", "N", "N", "N", "N", "Ni", "Ni", "Ni", "Ni", "Ni", "Ni", "Ni", "B", "B", "B", "B", "B", "B", "B", "B", "Ni", "Ni", "Ni", "Ni", "Ni", "Ni", "B", "B", "Ni", "Ni", "Ni", "Ni", "B", "B", "Ni", "Ni", "Ni", "Ni", "Ni", "Ni", "B", "B", "B", "B", "B", "B", "B", "B", "Ni", "Ni", "Ni", "Ni", "Ni", "Ni", "B", "B", "Ni", "Ni"], "cartesian_positions_angstrom": [[-6.136, 2.994, -12.797], [-4.844, 6.554, -12.702], [-0.328, 3.688, -12.521], [-1.562, 0.016, -12.44], [-3.751, 4.028, -12.386], [-5.068, 0.35, -12.32], [-2.751, 1.542, -12.143], [0.881, 5.252, -12.04], [-0.322, 1.607, -12.058], [-1.592, 5.193, -12.012], [-4.588, 2.221, -11.84], [-3.369, 5.929, -11.617], [-0.59, 6.858, -11.455], [-1.722, 3.233, -11.456], [-6.211, 1.865, -11.034], [-5.014, 5.565, -10.775], [-3.312, 2.862, -10.699], [0.141, 3.424, -10.515], [-5.19, 3.53, -10.412], [1.248, 7.011, -10.364], [-4.119, 1.074, -10.17], [-6.446, 0.083, -10.165], [-3.21, 4.786, -10.056], [-0.794, 5.795, -9.737], [-1.771, 2.2, -9.734], [1.164, 5.049, -9.72], [-1.314, 0.847, -8.298], [-6.407, 0.799, -8.27], [1.291, 4.506, -8.259], [-3.86, 0.818, -8.245], [-0.02, 3.677, -8.246], [-3.786, 4.451, -8.235], [-1.246, 4.53, -8.224], [-2.585, 0.013, -8.223], [-5.077, 3.699, -8.217], [-0.021, 0.101, -8.186], [-2.498, 3.692, -8.188], [-5.134, 0.082, -8.134], [-6.392, 1.803, -7.065], [-5.11, 2.683, -7.074], [-0.002, 2.678, -7.068], [-5.124, 6.296, -7.05], [-3.831, 1.797, -7.036], [-3.83, 5.408, -7.021], [-2.539, 2.671, -7.03], [-1.278, 1.785, -7.022], [-2.557, 6.285, -7.021], [-0.004, 6.294, -7.002], [1.273, 5.421, -6.995], [-1.271, 5.409, -6.982], [-6.385, 0.896, -5.753], [-3.831, 0.899, -5.74], [-3.836, 4.5, -5.739], [0.005, -0.005, -5.733], [0.004, 3.597, -5.736], [1.273, 4.5, -5.743], [-1.27, 0.89, -5.742], [-5.114, 3.607, -5.737], [-5.107, -0.001, -5.725], [-2.551, -0.004, -5.725], [-2.554, 3.603, -5.728], [-1.274, 4.494, -5.727], [-6.384, 1.802, -4.468], [-5.11, 6.318, -4.472], [-2.555, 6.32, -4.468], [-3.832, 5.414, -4.462], [-1.274, 1.803, -4.463], [0.005, 2.702, -4.47], [-3.826, 1.802, -4.46], [1.278, 5.412, -4.461], [-2.553, 2.707, -4.47], [-5.107, 2.702, -4.476], [0.002, 6.318, -4.463], [-1.275, 5.411, -4.457], [-1.278, 4.517, -3.194], [-3.832, 0.903, -3.194], [1.278, 4.517, -3.194], [-1.278, 0.903, -3.194], [-3.832, 4.517, -3.194], [-6.387, 0.903, -3.194], [-2.555, 0.0, -3.194], [-2.555, 3.613, -3.194], [-7.665, 0.0, -3.194], [0.0, 3.613, -3.194], [-5.11, 0.0, -3.194], [-5.11, 3.613, -3.194], [0.0, 6.323, -1.916], [-2.555, 2.71, -1.916], [-5.11, 6.323, -1.916], [0.0, 2.71, -1.916], [-2.555, 6.323, -1.916], [-5.11, 2.71, -1.916], [-1.278, 1.807, -1.916], [-1.278, 5.42, -1.916], [-6.387, 1.807, -1.916], [1.278, 5.42, -1.916], [-3.832, 1.807, -1.916], [-3.832, 5.42, -1.916], [-1.278, 0.903, -0.639], [-1.278, 4.517, -0.639], [-6.387, 0.903, -0.639], [1.278, 4.517, -0.639], [-3.832, 0.903, -0.639], [-3.832, 4.517, -0.639], [0.0, 3.613, -0.639], [0.0, 7.227, -0.639], [-5.11, 3.613, -0.639], [-5.11, 7.227, -0.639], [-2.555, 3.613, -0.639], [-2.555, 7.227, -0.639], [0.0, 2.71, 0.639], [0.0, 6.323, 0.639], [-5.11, 2.71, 0.639], [-5.11, 6.323, 0.639], [-2.555, 2.71, 0.639], [-2.555, 6.323, 0.639], [1.278, 5.42, 0.639], [-1.278, 1.807, 0.639], [-3.832, 5.42, 0.639], [-6.387, 1.807, 0.639], [-1.278, 5.42, 0.639], [-3.832, 1.807, 0.639], [1.278, 4.517, 1.916], [-1.278, 0.903, 1.916], [-3.832, 4.517, 1.916], [-6.387, 0.903, 1.916], [-1.278, 4.517, 1.916], [-3.832, 0.903, 1.916], [-7.665, 0.0, 1.916], [0.0, 3.613, 1.916], [-5.11, 0.0, 1.916], [-5.11, 3.613, 1.916], [-2.555, 0.0, 1.916], [-2.555, 3.613, 1.916], [-5.11, 6.323, 3.194], [0.0, 2.71, 3.194], [-2.555, 6.323, 3.194], [-5.11, 2.71, 3.194], [0.0, 6.323, 3.194], [-2.555, 2.71, 3.194], [-6.387, 1.807, 3.194], [1.278, 5.42, 3.194], [-3.832, 1.807, 3.194], [-3.832, 5.42, 3.194], [-1.278, 1.807, 3.194], [-1.278, 5.42, 3.194], [-2.553, 3.609, 4.454], [-2.549, -0.004, 4.459], [0.002, 3.608, 4.457], [-5.108, 3.615, 4.456], [-1.275, 0.897, 4.463], [-3.829, 4.513, 4.478], [-6.386, 0.895, 4.472], [-1.277, 4.51, 4.469], [1.278, 4.512, 4.468], [0.001, -0.006, 4.463], [-3.826, 0.902, 4.479], [-5.103, -0.002, 4.464], [-3.825, 1.812, 5.716], [1.281, 5.417, 5.721], [-6.383, 1.803, 5.719], [-1.276, 1.796, 5.716], [-0.0, 6.316, 5.742], [-2.552, 2.705, 5.742], [-3.834, 5.42, 5.728], [-1.278, 5.411, 5.728], [0.002, 2.696, 5.739], [-5.108, 6.316, 5.754], [-5.105, 2.7, 5.748], [-2.556, 6.316, 5.753], [-5.103, 3.612, 7.022], [-1.267, 0.873, 7.03], [-2.557, 0.008, 7.027], [-1.278, 4.478, 7.043], [-0.012, -0.012, 7.043], [-3.848, 4.489, 7.032], [0.005, 3.594, 7.032], [-2.547, 3.615, 7.032], [1.279, 4.474, 7.052], [-5.122, -0.001, 7.039], [-3.841, 0.882, 7.055], [-6.386, 0.877, 7.062], [-3.805, 1.956, 8.09], [-6.354, 1.951, 8.111], [1.243, 5.539, 8.116], [-1.254, 1.893, 8.142], [-1.313, 5.512, 8.164], [-3.881, 5.511, 8.182], [-0.032, 6.252, 8.203], [-2.533, 2.625, 8.253], [-2.603, 6.283, 8.264], [0.047, 2.646, 8.282], [-5.167, 6.282, 8.309], [-5.069, 2.647, 8.354], [-2.685, 5.119, 9.819], [-0.181, 5.775, 10.076], [-1.735, 2.184, 10.106], [0.473, 3.325, 10.19], [1.901, 7.025, 10.209], [-4.714, 3.607, 10.242], [-5.916, 0.09, 10.428], [-1.267, 4.09, 10.677], [-2.605, 0.454, 10.686], [1.63, 5.049, 10.91], [0.349, 1.466, 10.964], [-2.884, 3.778, 11.338], [-4.153, 0.205, 11.384], [-1.264, 1.059, 11.707], [0.036, 4.669, 11.741], [-4.264, 5.356, 11.9], [-5.567, 1.789, 12.024], [-3.111, 1.82, 12.058], [-1.776, 5.454, 12.074], [-0.776, 2.912, 12.337], [0.541, 6.518, 12.352], [-4.314, 3.35, 12.326], [-3.016, 6.964, 12.395], [-7.411, 0.365, 12.743], [-6.122, 4.004, 12.741], [-2.735, 3.787, 13.563], [-3.997, 0.179, 13.605], [-5.841, 0.856, 13.903], [-4.549, 4.488, 13.862], [-0.359, 4.818, 14.012], [-1.648, 1.202, 14.022], [0.62, 2.375, 14.344], [1.916, 5.988, 14.361], [-3.325, 6.07, 14.359], [-4.62, 2.463, 14.346], [-1.215, 3.058, 14.573], [0.076, 6.667, 14.593], [-6.057, 4.08, 14.92], [-7.332, 0.465, 14.951], [-2.779, 2.662, 15.39], [-1.495, 6.29, 15.432], [0.031, 3.703, 15.76], [-1.233, 0.078, 15.781], [-5.488, 0.676, 15.974], [-4.203, 4.303, 15.927], [-1.79, 4.38, 15.998], [-3.067, 0.753, 16.04], [-0.82, 1.933, 16.335], [0.453, 5.557, 16.328], [-2.98, 5.896, 16.46], [-4.267, 2.29, 16.422], [-6.097, 2.973, 16.711], [-4.826, 6.553, 16.767]]}, "structure_relaxed_in_r2scan": {"lattice_angstrom": [[2.555, 7.227, 0.0], [-7.665, 0.0, 0.0], [3.491, -0.193, 30.388]], "species": ["Ni", "Ni", "B", "B", "Ni", "Ni", "Ni", "Ni", "Ni", "Ni", "B", "B", "B", "B", "B", "B", "B", "Ni", "Ni", "Ni", "Ni", "Ni", "Ni", "Ni", "Ni", "B", "N", "N", "N", "N", "B", "N", "N", "B", "B", "B", "B", "B", "B", "N", "N", "N", "B", "B", "N", "B", "N", "N", "B", "B", "N", "N", "N", "B", "B", "N", "N", "B", "B", "B", "B", "N", "B", "N", "N", "B", "B", "N", "B", "B", "N", "N", "N", "B", "N", "N", "N", "N", "N", "N", "B", "B", "B", "B", "B", "B", "N", "N", "N", "N", "N", "N", "B", "B", "B", "B", "B", "B", "N", "N", "N", "N", "N", "N", "B", "B", "B", "B", "B", "B", "N", "N", "N", "N", "N", "N", "B", "B", "B", "B", "B", "B", "N", "N", "N", "N", "N", "N", "B", "B", "B", "B", "B", "B", "N", "N", "N", "N", "N", "N", "B", "B", "B", "B", "B", "B", "B", "B", "B", "B", "N", "N", "N", "N", "N", "B", "N", "B", "B", "B", "B", "B", "N", "N", "B", "B", "N", "N", "N", "N", "B", "N", "B", "N", "B", "N", "B", "B", "N", "B", "N", "N", "B", "B", "B", "B", "B", "B", "N", "N", "N", "N", "N", "N", "Ni", "Ni", "Ni", "Ni", "Ni", "Ni", "Ni", "B", "B", "B", "B", "B", "B", "B", "B", "Ni", "Ni", "Ni", "Ni", "Ni", "Ni", "B", "B", "Ni", "Ni", "Ni", "Ni", "B", "B", "Ni", "Ni", "Ni", "Ni", "Ni", "Ni", "B", "B", "B", "B", "B", "B", "B", "B", "Ni", "Ni", "Ni", "Ni", "Ni", "Ni", "B", "B", "Ni", "Ni"], "cartesian_positions_angstrom": [[-6.164, 2.951, -12.784], [-4.864, 6.537, -12.722], [-0.362, 3.653, -12.525], [-1.581, -0.012, -12.45], [-3.799, 4.02, -12.371], [-5.1, 0.329, -12.322], [-2.775, 1.512, -12.135], [0.845, 5.223, -12.082], [-0.341, 1.576, -12.05], [-1.626, 5.169, -12.043], [-4.6, 2.201, -11.834], [-3.402, 5.917, -11.61], [-0.602, 6.829, -11.483], [-1.745, 3.214, -11.472], [-6.204, 1.844, -11.013], [-5.029, 5.512, -10.8], [-3.325, 2.845, -10.682], [0.129, 3.399, -10.498], [-5.207, 3.506, -10.397], [1.256, 6.964, -10.382], [-4.147, 1.061, -10.154], [-6.496, 0.05, -10.163], [-3.187, 4.765, -10.052], [-0.797, 5.79, -9.795], [-1.782, 2.144, -9.781], [1.182, 5.016, -9.693], [-1.32, 0.869, -8.292], [-6.41, 0.805, -8.281], [1.296, 4.545, -8.23], [-3.863, 0.842, -8.234], [-0.01, 3.7, -8.289], [-3.781, 4.469, -8.225], [-1.242, 4.552, -8.231], [-2.597, 0.017, -8.228], [-5.079, 3.704, -8.262], [-0.026, 0.101, -8.19], [-2.497, 3.699, -8.194], [-5.129, 0.082, -8.146], [-6.392, 1.824, -7.092], [-5.11, 2.699, -7.075], [-0.0, 2.695, -7.078], [-5.122, 6.31, -7.039], [-3.832, 1.822, -7.055], [-3.822, 5.43, -7.038], [-2.539, 2.693, -7.023], [-1.281, 1.806, -7.043], [-2.551, 6.299, -7.019], [0.002, 6.315, -6.99], [1.271, 5.442, -7.0], [-1.262, 5.427, -7.0], [-6.382, 0.907, -5.759], [-3.829, 0.908, -5.745], [-3.838, 4.509, -5.747], [0.006, 0.009, -5.746], [0.002, 3.607, -5.757], [1.279, 4.512, -5.738], [-1.273, 0.904, -5.744], [-5.112, 3.609, -5.756], [-5.106, 0.006, -5.739], [-2.551, 0.004, -5.733], [-2.556, 3.61, -5.735], [-1.276, 4.507, -5.729], [-6.385, 1.807, -4.482], [-5.105, 6.323, -4.471], [-2.56, 6.322, -4.466], [-3.835, 5.414, -4.476], [-1.272, 1.803, -4.475], [0.002, 2.705, -4.472], [-3.83, 1.805, -4.476], [1.28, 5.419, -4.469], [-2.55, 2.705, -4.463], [-5.108, 2.707, -4.473], [-0.002, 6.317, -4.457], [-1.281, 5.416, -4.468], [-1.278, 4.517, -3.194], [-3.832, 0.903, -3.194], [1.278, 4.517, -3.194], [-1.278, 0.903, -3.194], [-3.832, 4.517, -3.194], [-6.387, 0.903, -3.194], [-2.555, 0.0, -3.194], [-2.555, 3.613, -3.194], [-7.665, 0.0, -3.194], [0.0, 3.613, -3.194], [-5.11, 0.0, -3.194], [-5.11, 3.613, -3.194], [0.0, 6.323, -1.916], [-2.555, 2.71, -1.916], [-5.11, 6.323, -1.916], [0.0, 2.71, -1.916], [-2.555, 6.323, -1.916], [-5.11, 2.71, -1.916], [-1.278, 1.807, -1.916], [-1.278, 5.42, -1.916], [-6.387, 1.807, -1.916], [1.278, 5.42, -1.916], [-3.832, 1.807, -1.916], [-3.832, 5.42, -1.916], [-1.278, 0.903, -0.639], [-1.278, 4.517, -0.639], [-6.387, 0.903, -0.639], [1.278, 4.517, -0.639], [-3.832, 0.903, -0.639], [-3.832, 4.517, -0.639], [0.0, 3.613, -0.639], [0.0, 7.227, -0.639], [-5.11, 3.613, -0.639], [-5.11, 7.227, -0.639], [-2.555, 3.613, -0.639], [-2.555, 7.227, -0.639], [0.0, 2.71, 0.639], [0.0, 6.323, 0.639], [-5.11, 2.71, 0.639], [-5.11, 6.323, 0.639], [-2.555, 2.71, 0.639], [-2.555, 6.323, 0.639], [1.278, 5.42, 0.639], [-1.278, 1.807, 0.639], [-3.832, 5.42, 0.639], [-6.387, 1.807, 0.639], [-1.278, 5.42, 0.639], [-3.832, 1.807, 0.639], [1.278, 4.517, 1.916], [-1.278, 0.903, 1.916], [-3.832, 4.517, 1.916], [-6.387, 0.903, 1.916], [-1.278, 4.517, 1.916], [-3.832, 0.903, 1.916], [-7.665, 0.0, 1.916], [0.0, 3.613, 1.916], [-5.11, 0.0, 1.916], [-5.11, 3.613, 1.916], [-2.555, 0.0, 1.916], [-2.555, 3.613, 1.916], [-5.11, 6.323, 3.194], [0.0, 2.71, 3.194], [-2.555, 6.323, 3.194], [-5.11, 2.71, 3.194], [0.0, 6.323, 3.194], [-2.555, 2.71, 3.194], [-6.387, 1.807, 3.194], [1.278, 5.42, 3.194], [-3.832, 1.807, 3.194], [-3.832, 5.42, 3.194], [-1.278, 1.807, 3.194], [-1.278, 5.42, 3.194], [-2.556, 3.61, 4.47], [-2.555, -0.002, 4.466], [-0.0, 3.615, 4.468], [-5.11, 3.615, 4.47], [-1.278, 0.901, 4.47], [-3.833, 4.515, 4.47], [-6.389, 0.903, 4.475], [-1.279, 4.513, 4.469], [1.279, 4.517, 4.476], [-0.001, -0.001, 4.471], [-3.837, 0.899, 4.47], [-5.114, -0.005, 4.473], [-3.835, 1.811, 5.724], [1.278, 5.426, 5.741], [-6.392, 1.812, 5.737], [-1.273, 1.806, 5.739], [-0.003, 6.325, 5.738], [-2.558, 2.704, 5.74], [-3.837, 5.417, 5.745], [-1.277, 5.417, 5.74], [0.001, 2.713, 5.742], [-5.109, 6.323, 5.747], [-5.112, 2.708, 5.75], [-2.556, 6.319, 5.751], [-5.099, 3.625, 7.048], [-1.268, 0.882, 7.027], [-2.558, 0.021, 7.04], [-1.286, 4.492, 7.038], [-0.013, -0.004, 7.056], [-3.841, 4.501, 7.034], [0.008, 3.618, 7.048], [-2.546, 3.622, 7.048], [1.28, 4.494, 7.05], [-5.126, 0.007, 7.052], [-3.838, 0.891, 7.042], [-6.382, 0.888, 7.047], [-3.796, 1.965, 8.082], [-6.348, 1.936, 8.141], [1.238, 5.54, 8.153], [-1.232, 1.877, 8.182], [-1.316, 5.521, 8.175], [-3.884, 5.498, 8.213], [-0.04, 6.27, 8.192], [-2.521, 2.639, 8.238], [-2.614, 6.304, 8.273], [0.066, 2.668, 8.262], [-5.166, 6.293, 8.306], [-5.058, 2.662, 8.343], [-2.685, 5.093, 9.807], [-0.19, 5.796, 10.055], [-1.759, 2.222, 10.089], [0.512, 3.36, 10.177], [1.912, 7.089, 10.173], [-4.683, 3.619, 10.272], [-5.847, 0.11, 10.374], [-1.234, 4.105, 10.661], [-2.565, 0.486, 10.67], [1.641, 5.076, 10.875], [0.386, 1.493, 10.925], [-2.851, 3.811, 11.357], [-4.09, 0.221, 11.405], [-1.242, 1.091, 11.7], [0.048, 4.696, 11.742], [-4.254, 5.395, 11.892], [-5.536, 1.799, 12.01], [-3.09, 1.843, 12.062], [-1.756, 5.467, 12.066], [-0.757, 2.937, 12.305], [0.574, 6.537, 12.324], [-4.29, 3.384, 12.324], [-2.983, 6.999, 12.364], [-7.377, 0.392, 12.712], [-6.105, 4.013, 12.71], [-2.701, 3.793, 13.568], [-3.952, 0.192, 13.604], [-5.799, 0.86, 13.886], [-4.519, 4.487, 13.836], [-0.324, 4.814, 14.018], [-1.604, 1.196, 14.012], [0.649, 2.37, 14.323], [1.953, 5.987, 14.336], [-3.288, 6.079, 14.326], [-4.588, 2.467, 14.338], [-1.182, 3.055, 14.564], [0.121, 6.669, 14.57], [-6.028, 4.064, 14.885], [-7.297, 0.452, 14.917], [-2.753, 2.696, 15.405], [-1.46, 6.31, 15.438], [0.054, 3.701, 15.77], [-1.207, 0.08, 15.782], [-5.454, 0.68, 15.963], [-4.194, 4.32, 15.914], [-1.763, 4.392, 15.998], [-3.034, 0.768, 16.018], [-0.772, 1.937, 16.332], [0.503, 5.555, 16.309], [-2.956, 5.909, 16.444], [-4.233, 2.306, 16.424], [-6.075, 2.958, 16.694], [-4.795, 6.57, 16.748]]}}, {"contact_face": "(110)", "contact_strains_percent": [-3.6, -6.2], "area_angstrom2": 55.4, "formula": "B118N84Ni46", "electron_barrier_eV": 2.81, "hole_barrier_eV": 2.97, "interface_energy_J_per_m2": 4.21, "k_mesh": [4, 4, 1], "largest_force_eV_per_angstrom": 0.185, "relaxation_settled": true, "thickest_mixed_layer_angstrom": 0.0, "contact_atoms": 80, "contact_atoms_over_3.6_angstrom_from_the_semiconductors": 52, "structure_from_the_learned_potential": {"lattice_angstrom": [[-2.555, 7.227, 0.0], [-7.665, 0.0, 0.0], [1.421, 3.146, 30.415]], "species": ["Ni", "Ni", "B", "Ni", "Ni", "B", "Ni", "Ni", "Ni", "Ni", "B", "B", "B", "B", "B", "B", "B", "B", "Ni", "Ni", "Ni", "Ni", "Ni", "Ni", "Ni", "B", "N", "N", "N", "N", "B", "N", "B", "B", "B", "N", "B", "B", "N", "N", "N", "B", "B", "B", "N", "B", "N", "B", "B", "N", "N", "B", "N", "B", "N", "B", "N", "N", "B", "B", "N", "B", "N", "B", "N", "N", "B", "N", "N", "B", "B", "B", "B", "N", "N", "N", "N", "N", "N", "N", "B", "B", "B", "B", "B", "B", "N", "N", "N", "N", "N", "N", "B", "B", "B", "B", "B", "B", "N", "N", "N", "N", "N", "N", "B", "B", "B", "B", "B", "B", "N", "N", "N", "N", "N", "N", "B", "B", "B", "B", "B", "B", "N", "N", "N", "N", "N", "N", "B", "B", "B", "B", "B", "B", "N", "N", "N", "N", "N", "N", "B", "B", "B", "B", "B", "B", "B", "N", "N", "B", "B", "N", "B", "B", "B", "N", "N", "N", "N", "B", "B", "B", "B", "N", "N", "B", "N", "B", "N", "N", "B", "N", "N", "B", "B", "B", "N", "N", "B", "N", "B", "N", "B", "B", "B", "N", "B", "B", "B", "N", "N", "N", "N", "N", "Ni", "B", "Ni", "Ni", "Ni", "Ni", "Ni", "Ni", "B", "B", "B", "B", "B", "B", "B", "B", "Ni", "Ni", "Ni", "Ni", "B", "Ni", "B", "Ni", "Ni", "Ni", "Ni", "Ni", "B", "B", "Ni", "Ni", "Ni", "Ni", "Ni", "Ni", "B", "B", "B", "B", "B", "B", "B", "B", "Ni", "Ni", "Ni", "Ni", "Ni", "Ni", "B", "B", "Ni", "Ni"], "cartesian_positions_angstrom": [[-0.714, 0.589, -12.778], [-4.612, 0.588, -12.722], [-4.551, 2.527, -12.429], [-9.158, 5.996, -12.454], [-5.354, 5.983, -12.331], [-8.414, 2.528, -12.304], [-7.403, 4.248, -12.023], [-3.504, 4.139, -12.003], [-6.516, 1.964, -11.958], [-2.638, 1.84, -11.967], [-3.428, 6.102, -11.833], [-7.313, 6.193, -11.654], [-5.416, 3.842, -11.468], [-1.635, 3.645, -11.268], [-1.795, 0.239, -11.003], [-5.601, 0.357, -10.88], [-2.358, 5.12, -10.733], [-6.204, 5.243, -10.647], [-4.601, 2.175, -10.432], [-10.013, 7.085, -10.428], [-0.895, 1.945, -10.191], [-6.224, 7.156, -10.152], [-4.25, 5.631, -9.983], [-8.226, 5.54, -9.93], [-6.559, 3.501, -9.821], [-6.455, 1.524, -9.666], [-3.858, 4.446, -8.334], [-3.826, 0.853, -8.32], [-1.26, 0.916, -8.299], [-8.919, 4.474, -8.275], [-2.524, 0.091, -8.263], [-6.364, 0.867, -8.271], [-7.682, 0.078, -8.237], [-5.075, 0.042, -8.2], [-5.134, 3.672, -8.161], [-6.4, 4.422, -8.146], [-7.669, 3.658, -8.111], [-2.553, 3.798, -8.098], [-2.559, 2.707, -7.06], [-5.101, 6.31, -7.058], [-2.555, 6.3, -7.066], [-3.82, 1.805, -7.058], [-3.838, 5.421, -7.045], [-1.283, 1.798, -7.038], [-7.665, 6.303, -7.026], [-8.938, 5.418, -7.02], [-5.094, 2.665, -7.032], [-6.383, 5.44, -7.02], [-6.383, 1.796, -6.999], [-7.68, 2.657, -6.989], [-3.822, 0.892, -5.765], [-2.55, -0.006, -5.748], [-3.83, 4.513, -5.751], [-0.003, -0.006, -5.743], [-1.284, 0.891, -5.754], [-5.106, 0.002, -5.73], [-8.944, 4.511, -5.736], [-6.388, 0.886, -5.744], [-5.107, 3.608, -5.731], [-2.554, 3.618, -5.726], [-6.378, 4.519, -5.734], [-7.656, 3.609, -5.716], [-5.111, 6.318, -4.481], [-3.83, 1.81, -4.478], [-2.549, 2.707, -4.48], [-2.556, 6.324, -4.478], [-1.273, 1.8, -4.472], [-5.117, 2.702, -4.474], [-7.665, 6.32, -4.475], [-3.83, 5.425, -4.467], [-8.945, 5.423, -4.463], [-6.387, 5.421, -4.463], [-6.388, 1.793, -4.465], [-7.659, 2.701, -4.463], [-1.278, 0.903, -3.194], [-8.942, 4.517, -3.194], [-6.387, 0.903, -3.194], [-6.387, 4.517, -3.194], [-3.832, 0.903, -3.194], [-3.832, 4.517, -3.194], [-7.665, 3.613, -3.194], [-5.11, 0.0, -3.194], [-5.11, 3.613, -3.194], [-2.555, 0.0, -3.194], [-2.555, 3.613, -3.194], [0.0, 0.0, -3.194], [-7.665, 2.71, -1.916], [-7.665, 6.323, -1.916], [-5.11, 2.71, -1.916], [-5.11, 6.323, -1.916], [-2.555, 2.71, -1.916], [-2.555, 6.323, -1.916], [-6.387, 5.42, -1.916], [-3.832, 1.807, -1.916], [-3.832, 5.42, -1.916], [-1.278, 1.807, -1.916], [-8.942, 5.42, -1.916], [-6.387, 1.807, -1.916], [-6.387, 4.517, -0.639], [-3.832, 0.903, -0.639], [-3.832, 4.517, -0.639], [-1.278, 0.903, -0.639], [-8.942, 4.517, -0.639], [-6.387, 0.903, -0.639], [-5.11, 7.227, -0.639], [-2.555, 3.613, -0.639], [-2.555, 7.227, -0.639], [-7.665, 3.613, -0.639], [-7.665, 7.227, -0.639], [-5.11, 3.613, -0.639], [-5.11, 6.323, 0.639], [-2.555, 2.71, 0.639], [-2.555, 6.323, 0.639], [-7.665, 2.71, 0.639], [-7.665, 6.323, 0.639], [-5.11, 2.71, 0.639], [-1.278, 1.807, 0.639], [-8.942, 5.42, 0.639], [-6.387, 1.807, 0.639], [-6.387, 5.42, 0.639], [-3.832, 1.807, 0.639], [-3.832, 5.42, 0.639], [-1.278, 0.903, 1.916], [-8.942, 4.517, 1.916], [-6.387, 0.903, 1.916], [-6.387, 4.517, 1.916], [-3.832, 0.903, 1.916], [-3.832, 4.517, 1.916], [-7.665, 3.613, 1.916], [-5.11, 0.0, 1.916], [-5.11, 3.613, 1.916], [-2.555, 0.0, 1.916], [-2.555, 3.613, 1.916], [0.0, 0.0, 1.916], [-7.665, 2.71, 3.194], [-7.665, 6.323, 3.194], [-5.11, 2.71, 3.194], [-5.11, 6.323, 3.194], [-2.555, 2.71, 3.194], [-2.555, 6.323, 3.194], [-6.387, 5.42, 3.194], [-3.832, 1.807, 3.194], [-3.832, 5.42, 3.194], [-1.278, 1.807, 3.194], [-8.942, 5.42, 3.194], [-6.387, 1.807, 3.194], [-5.114, 3.612, 4.447], [-3.835, 4.514, 4.471], [-6.394, 4.514, 4.472], [-2.554, -0.002, 4.468], [-5.111, 0.001, 4.472], [-3.833, 0.896, 4.48], [-2.558, 3.609, 4.465], [-7.665, 3.605, 4.47], [-7.667, -0.005, 4.473], [-1.276, 0.895, 4.479], [-8.944, 4.51, 4.481], [-6.394, 0.89, 4.477], [-5.116, 2.69, 5.705], [-3.833, 1.806, 5.723], [-3.831, 5.432, 5.72], [-8.938, 5.429, 5.73], [-6.391, 5.428, 5.725], [-5.114, 6.33, 5.751], [-2.549, 2.694, 5.745], [-6.395, 1.796, 5.733], [-7.671, 2.692, 5.75], [-1.273, 1.792, 5.745], [-2.552, 6.324, 5.763], [-7.664, 6.326, 5.766], [-5.115, 3.62, 6.941], [-3.834, 4.488, 6.977], [-6.393, 4.496, 6.997], [-2.555, 3.618, 7.014], [-7.666, 3.617, 7.024], [-2.554, 0.022, 7.018], [-8.944, 4.491, 7.041], [-3.845, 0.877, 7.062], [-5.114, 0.004, 7.069], [-1.276, 0.874, 7.082], [-7.666, -0.003, 7.079], [-6.384, 0.877, 7.088], [-8.943, 5.549, 8.095], [-3.838, 1.971, 8.116], [-3.825, 5.437, 8.16], [-5.102, 2.76, 8.187], [-6.397, 5.44, 8.192], [-6.378, 1.954, 8.202], [-1.282, 1.904, 8.228], [-5.115, 6.265, 8.227], [-7.668, 2.678, 8.251], [-2.562, 2.679, 8.24], [-2.56, 6.188, 8.31], [-7.669, 6.221, 8.366], [-5.079, 4.241, 9.605], [-5.031, 6.523, 9.757], [-3.304, 2.444, 10.124], [-7.215, 2.398, 10.175], [-5.357, 0.771, 10.318], [-3.076, 5.942, 10.329], [-6.923, 5.751, 10.354], [-1.485, 0.908, 10.412], [-5.317, 2.7, 10.787], [-1.478, 2.85, 10.847], [-3.39, 0.388, 10.863], [-7.223, 0.441, 11.023], [-2.256, 4.278, 11.346], [-6.118, 4.15, 11.445], [-4.246, 1.737, 11.767], [-8.127, 1.834, 11.919], [-5.051, 5.986, 11.937], [-8.907, 6.088, 12.013], [-4.161, 3.723, 12.064], [-8.02, 3.817, 12.094], [-3.146, 5.406, 12.393], [-6.211, 1.93, 12.434], [-6.974, 5.425, 12.43], [-2.396, 1.929, 12.501], [-4.384, 0.109, 12.785], [-0.622, 0.115, 12.821], [-2.209, 4.095, 13.639], [-6.025, 4.08, 13.621], [-5.985, 6.023, 13.937], [-2.167, 6.036, 13.941], [-8.103, 2.211, 14.076], [-4.286, 2.167, 14.077], [-2.423, 0.426, 14.45], [-6.243, 0.437, 14.416], [-7.91, 5.416, 14.419], [-4.083, 5.413, 14.419], [-2.39, 2.404, 14.63], [-6.217, 2.398, 14.639], [-0.479, 0.084, 15.004], [-4.32, 0.077, 15.001], [-3.255, 3.776, 15.466], [-7.1, 3.769, 15.448], [-1.365, 1.456, 15.818], [-5.195, 1.449, 15.842], [-6.044, 5.666, 16.033], [-2.21, 5.656, 16.03], [-1.331, 3.407, 16.066], [-5.154, 3.427, 16.008], [-3.294, 1.681, 16.384], [-7.15, 1.632, 16.399], [-7.958, 5.043, 16.512], [-4.141, 5.054, 16.52], [-4.096, 7.01, 16.827], [-7.914, 6.979, 16.829]]}, "structure_relaxed_in_r2scan": {"lattice_angstrom": [[-2.555, 7.227, 0.0], [-7.665, 0.0, 0.0], [1.424, 3.116, 30.404]], "species": ["Ni", "Ni", "B", "Ni", "Ni", "B", "Ni", "Ni", "Ni", "Ni", "B", "B", "B", "B", "B", "B", "B", "B", "Ni", "Ni", "Ni", "Ni", "Ni", "Ni", "Ni", "B", "N", "N", "N", "N", "B", "N", "B", "B", "B", "N", "B", "B", "N", "N", "N", "B", "B", "B", "N", "B", "N", "B", "B", "N", "N", "B", "N", "B", "N", "B", "N", "N", "B", "B", "N", "B", "N", "B", "N", "N", "B", "N", "N", "B", "B", "B", "B", "N", "N", "N", "N", "N", "N", "N", "B", "B", "B", "B", "B", "B", "N", "N", "N", "N", "N", "N", "B", "B", "B", "B", "B", "B", "N", "N", "N", "N", "N", "N", "B", "B", "B", "B", "B", "B", "N", "N", "N", "N", "N", "N", "B", "B", "B", "B", "B", "B", "N", "N", "N", "N", "N", "N", "B", "B", "B", "B", "B", "B", "N", "N", "N", "N", "N", "N", "B", "B", "B", "B", "B", "B", "B", "N", "N", "B", "B", "N", "B", "B", "B", "N", "N", "N", "N", "B", "B", "B", "B", "N", "N", "B", "N", "B", "N", "N", "B", "N", "N", "B", "B", "B", "N", "N", "B", "N", "B", "N", "B", "B", "B", "N", "B", "B", "B", "N", "N", "N", "N", "N", "Ni", "B", "Ni", "Ni", "Ni", "Ni", "Ni", "Ni", "B", "B", "B", "B", "B", "B", "B", "B", "Ni", "Ni", "Ni", "Ni", "B", "Ni", "B", "Ni", "Ni", "Ni", "Ni", "Ni", "B", "B", "Ni", "Ni", "Ni", "Ni", "Ni", "Ni", "B", "B", "B", "B", "B", "B", "B", "B", "Ni", "Ni", "Ni", "Ni", "Ni", "Ni", "B", "B", "Ni", "Ni"], "cartesian_positions_angstrom": [[-0.713, 0.596, -12.752], [-4.616, 0.591, -12.73], [-4.562, 2.515, -12.449], [-9.142, 6.014, -12.428], [-5.36, 5.991, -12.326], [-8.434, 2.543, -12.298], [-7.412, 4.268, -12.042], [-3.534, 4.118, -12.005], [-6.518, 1.987, -11.99], [-2.65, 1.82, -11.963], [-3.425, 6.085, -11.856], [-7.308, 6.21, -11.626], [-5.455, 3.837, -11.487], [-1.654, 3.654, -11.292], [-1.804, 0.223, -10.964], [-5.624, 0.35, -10.868], [-2.382, 5.104, -10.749], [-6.221, 5.238, -10.63], [-4.624, 2.174, -10.457], [-10.029, 7.048, -10.42], [-0.873, 1.931, -10.228], [-6.242, 7.156, -10.125], [-4.28, 5.595, -10.05], [-8.26, 5.47, -9.965], [-6.551, 3.483, -9.83], [-6.464, 1.488, -9.668], [-3.862, 4.472, -8.33], [-3.833, 0.862, -8.32], [-1.274, 0.937, -8.3], [-8.932, 4.481, -8.266], [-2.531, 0.103, -8.27], [-6.364, 0.888, -8.246], [-7.689, 0.09, -8.302], [-5.089, 0.055, -8.205], [-5.143, 3.678, -8.169], [-6.409, 4.419, -8.149], [-7.678, 3.651, -8.138], [-2.566, 3.807, -8.105], [-2.561, 2.716, -7.058], [-5.107, 6.324, -7.062], [-2.559, 6.315, -7.075], [-3.834, 1.815, -7.07], [-3.842, 5.439, -7.057], [-1.275, 1.809, -7.046], [-7.666, 6.317, -7.028], [-8.943, 5.433, -7.036], [-5.106, 2.681, -7.023], [-6.388, 5.442, -7.043], [-6.384, 1.802, -6.999], [-7.67, 2.672, -6.993], [-3.829, 0.899, -5.763], [-2.554, -0.001, -5.754], [-3.837, 4.522, -5.753], [-0.007, 0.001, -5.763], [-1.286, 0.899, -5.748], [-5.107, 0.0, -5.734], [-8.943, 4.523, -5.734], [-6.386, 0.893, -5.736], [-5.11, 3.614, -5.733], [-2.559, 3.629, -5.731], [-6.386, 4.517, -5.735], [-7.664, 3.61, -5.727], [-5.107, 6.321, -4.472], [-3.831, 1.801, -4.479], [-2.555, 2.707, -4.476], [-2.559, 6.324, -4.48], [-1.277, 1.801, -4.472], [-5.107, 2.704, -4.468], [-7.667, 6.322, -4.466], [-3.833, 5.42, -4.473], [-8.946, 5.422, -4.466], [-6.387, 5.42, -4.47], [-6.389, 1.803, -4.466], [-7.667, 2.707, -4.461], [-1.278, 0.903, -3.194], [-8.942, 4.517, -3.194], [-6.387, 0.903, -3.194], [-6.387, 4.517, -3.194], [-3.832, 0.903, -3.194], [-3.832, 4.517, -3.194], [-7.665, 3.613, -3.194], [-5.11, 0.0, -3.194], [-5.11, 3.613, -3.194], [-2.555, 0.0, -3.194], [-2.555, 3.613, -3.194], [0.0, 0.0, -3.194], [-7.665, 2.71, -1.916], [-7.665, 6.323, -1.916], [-5.11, 2.71, -1.916], [-5.11, 6.323, -1.916], [-2.555, 2.71, -1.916], [-2.555, 6.323, -1.916], [-6.387, 5.42, -1.916], [-3.832, 1.807, -1.916], [-3.832, 5.42, -1.916], [-1.278, 1.807, -1.916], [-8.942, 5.42, -1.916], [-6.387, 1.807, -1.916], [-6.387, 4.517, -0.639], [-3.832, 0.903, -0.639], [-3.832, 4.517, -0.639], [-1.278, 0.903, -0.639], [-8.942, 4.517, -0.639], [-6.387, 0.903, -0.639], [-5.11, 7.227, -0.639], [-2.555, 3.613, -0.639], [-2.555, 7.227, -0.639], [-7.665, 3.613, -0.639], [-7.665, 7.227, -0.639], [-5.11, 3.613, -0.639], [-5.11, 6.323, 0.639], [-2.555, 2.71, 0.639], [-2.555, 6.323, 0.639], [-7.665, 2.71, 0.639], [-7.665, 6.323, 0.639], [-5.11, 2.71, 0.639], [-1.278, 1.807, 0.639], [-8.942, 5.42, 0.639], [-6.387, 1.807, 0.639], [-6.387, 5.42, 0.639], [-3.832, 1.807, 0.639], [-3.832, 5.42, 0.639], [-1.278, 0.903, 1.916], [-8.942, 4.517, 1.916], [-6.387, 0.903, 1.916], [-6.387, 4.517, 1.916], [-3.832, 0.903, 1.916], [-3.832, 4.517, 1.916], [-7.665, 3.613, 1.916], [-5.11, 0.0, 1.916], [-5.11, 3.613, 1.916], [-2.555, 0.0, 1.916], [-2.555, 3.613, 1.916], [0.0, 0.0, 1.916], [-7.665, 2.71, 3.194], [-7.665, 6.323, 3.194], [-5.11, 2.71, 3.194], [-5.11, 6.323, 3.194], [-2.555, 2.71, 3.194], [-2.555, 6.323, 3.194], [-6.387, 5.42, 3.194], [-3.832, 1.807, 3.194], [-3.832, 5.42, 3.194], [-1.278, 1.807, 3.194], [-8.942, 5.42, 3.194], [-6.387, 1.807, 3.194], [-5.111, 3.614, 4.453], [-3.83, 4.517, 4.46], [-6.387, 4.519, 4.465], [-2.552, 0.0, 4.47], [-5.11, 0.001, 4.478], [-3.832, 0.9, 4.471], [-2.553, 3.611, 4.471], [-7.662, 3.612, 4.475], [-7.664, 0.004, 4.477], [-1.275, 0.904, 4.476], [-8.942, 4.517, 4.475], [-6.386, 0.901, 4.478], [-5.112, 2.704, 5.707], [-3.835, 1.809, 5.731], [-3.823, 5.426, 5.734], [-8.943, 5.426, 5.738], [-6.39, 5.427, 5.741], [-5.107, 6.332, 5.739], [-2.55, 2.703, 5.747], [-6.386, 1.8, 5.752], [-7.662, 2.7, 5.754], [-1.269, 1.802, 5.758], [-2.549, 6.329, 5.758], [-7.668, 6.323, 5.76], [-5.113, 3.632, 6.956], [-3.83, 4.497, 6.982], [-6.392, 4.505, 6.998], [-2.558, 3.621, 7.042], [-7.653, 3.613, 7.058], [-2.55, 0.025, 7.029], [-8.932, 4.496, 7.041], [-3.845, 0.887, 7.056], [-5.104, -0.006, 7.084], [-1.27, 0.878, 7.064], [-7.665, -0.004, 7.099], [-6.373, 0.873, 7.085], [-8.941, 5.543, 8.109], [-3.849, 1.97, 8.132], [-3.844, 5.422, 8.202], [-5.103, 2.774, 8.175], [-6.361, 5.427, 8.23], [-6.36, 1.937, 8.222], [-1.277, 1.872, 8.262], [-5.109, 6.297, 8.204], [-7.659, 2.66, 8.263], [-2.562, 2.666, 8.244], [-2.555, 6.188, 8.316], [-7.664, 6.222, 8.371], [-5.063, 4.252, 9.626], [-5.017, 6.522, 9.724], [-3.254, 2.521, 10.11], [-7.181, 2.413, 10.164], [-5.33, 0.772, 10.23], [-3.06, 5.936, 10.335], [-6.91, 5.751, 10.369], [-1.451, 0.925, 10.382], [-5.284, 2.693, 10.76], [-1.45, 2.85, 10.845], [-3.349, 0.4, 10.819], [-7.19, 0.45, 10.987], [-2.197, 4.273, 11.361], [-6.051, 4.16, 11.442], [-4.219, 1.716, 11.71], [-8.107, 1.846, 11.923], [-5.017, 5.968, 11.914], [-8.869, 6.107, 11.983], [-4.129, 3.7, 12.082], [-7.959, 3.83, 12.053], [-3.094, 5.391, 12.362], [-6.18, 1.896, 12.405], [-6.926, 5.429, 12.428], [-2.386, 1.889, 12.466], [-4.354, 0.104, 12.768], [-0.6, 0.099, 12.785], [-2.18, 4.061, 13.631], [-5.991, 4.056, 13.62], [-5.961, 6.001, 13.91], [-2.155, 6.011, 13.91], [-8.093, 2.19, 14.06], [-4.27, 2.148, 14.082], [-2.414, 0.406, 14.447], [-6.243, 0.411, 14.405], [-7.899, 5.392, 14.395], [-4.058, 5.398, 14.397], [-2.37, 2.378, 14.614], [-6.203, 2.374, 14.609], [-0.482, 0.061, 14.966], [-4.326, 0.049, 14.95], [-3.222, 3.759, 15.48], [-7.069, 3.753, 15.459], [-1.349, 1.443, 15.833], [-5.184, 1.434, 15.834], [-6.039, 5.642, 16.002], [-2.191, 5.647, 16.019], [-1.306, 3.395, 16.055], [-5.138, 3.404, 15.998], [-3.283, 1.664, 16.361], [-7.128, 1.621, 16.389], [-7.934, 5.029, 16.51], [-4.13, 5.037, 16.492], [-4.114, 6.985, 16.8], [-7.909, 6.971, 16.806]]}}], "notes_on_the_results": {"notes": ["the search could add or remove atoms at the chemical potentials given, as if from a reservoir, and the interface energy includes what that gained; had the two crystals been their only source, with pure elements left over, the same cells would give 4.23 J/m², or less if those elements reacted in turn"]}, "run_times": ["structure search with the learned potential PET-MAD, 2 runs (247 to 248 atoms): 1,505 to 1,776 s each on 16 vCPUs (AMD EPYC).", "r²SCAN relaxation in our DFT code, 2 runs (247 to 248 atoms): 605 to 913 s each on 16 vCPUs (Intel Xeon).", "r²SCAN single point in our DFT code (247 atoms): 2,445 s on 16 vCPUs (Intel Xeon).", "r²SCAN single point in our DFT code (248 atoms): 379 s on 16 vCPUs (Intel Xeon)."]}